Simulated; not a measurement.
{"material": "Cmcm LaRh(010) on P6₃/mmc Ti(10-11)", "family": "joints between two conductors", "design": {"substrate": "Ti", "film": "LaRh", "fit": 1}, "method": "One abrupt interface between two stoichiometric slabs in vacuum, at 0 K, with the film strained to the substrate. Indices are on the axes of each space group's standard setting. Each crystal was relaxed beforehand in r²SCAN+rVV10 in VASP. The learned potential PET-MAD ranked its faces and endings, and with D3 chose the arrangement, and but for magnetic metals and some other magnets set the film's thinning and inner displacements and each slab's far face, which DFT holds as they are. r²SCAN+rVV10 in our DFT code (PAW, 480 eV, dipole correction) relaxed up to 6 Å on each side of the interface, and the same atoms of each slab alone, for up to three pairs of endings. The values are those of the pair with the highest work of separation less the cost of its two cuts, which is the potential's less what the bare slabs gain in DFT.", "check_against_measurements": {"summary": "The works were compared with published values for 30 pairs. The 6 pairs of solid elements, whose values rest on estimated surface energies, were 0.27 J/m² off (root mean square), but the 24 of a metal on a carbide, nitride or boride, mostly measured as liquid drops and then raised by 28% (the median by which the solid metals' calculated surface energies exceed their liquids' measured surface tensions), were 1.3 J/m² too high on average, and their differences hardly beat predicting none (1.15 against 1.26 J/m²). The work functions of 41 faces, nearly all of elements, were 0.31 eV off, and 0.11 eV too low on average. Works between other compounds, and the distance, are unchecked. About a fifth of the library was added after this comparison: most of its magnets, ordered alloys and semimetals, every crystal of over 24 atoms, and those with Pr, Nd or a noble gas.", "properties": {"work of separation": {"bar": "missed, with an error in a change of 1.18 J/m², against a bar of 0.45 and 1.44 for predicting no change", "least_change_taken_as_resolved": "1.45 J/m²"}, "contact potential": {"bar": "missed, with an error in a change of 0.41 eV, against a bar of 0.30 and 0.82 for predicting no change", "least_change_taken_as_resolved": "0.45 eV"}}}, "warnings": ["Nothing tests how far the two crystals would react in time, or whether this interface could be grown. Other faces, endings or oxygen contents can give very different values."], "caution": "Some of these results are doubtful; see the notes after them.", "substrate": {"formula": "Ti", "space_group": "P6_3/mmc", "lattice_lengths_A": [2.93, 2.93, 4.638], "face": "(10-11)", "cells_in_the_ending": 1, "outer_planes_before_relaxing": "Ti, Ti at 0.4 Å, Ti at 2.2 Å, Ti at 2.6 Å", "bare_work_function_eV": 4.04}, "film": {"formula": "LaRh", "space_group": "Cmcm", "lattice_lengths_A": [3.966, 11.513, 4.098], "face": "(010)", "cells_in_the_ending": 1, "outer_planes_before_relaxing": "La, Rh at 0.6 Å, Rh at 2.6 Å", "on_the_relaxed_bare_face": "each element's outermost atom lies at a depth of 0.0 Å for La and 0.7 Å for Rh", "note": "The lattice lengths are the unstrained crystal's, and the bare levels the strained film's.", "bare_work_function_eV": 2.72}, "fit": "3 cells of LaRh(010) on 3 of Ti(10-11), with [101] along [2-1-1-3], in 46.5 Å² and 60 atoms; the film is strained by −0.7% and −4.0% in the plane and +3.9% along its normal", "values": {"work_of_separation_J_per_m2": 2.75, "shortest_distance_across_A": 2.45, "contact_potential_eV": -1.32}, "standard_errors": {}, "definitions": {"work_of_separation_J_per_m2": "The energy to part the interface into two relaxed slabs, with the film still strained.", "shortest_distance_across_A": "The shortest distance between an atom of the substrate and one of the film.", "contact_potential_eV": "The film's work function less the substrate's, on the bare faces that join."}, "search": ["the learned potential PET-MAD, with D3's dispersion, relaxed 32 placings, and has a work of separation of 3.11 J/m² for this one", "Ti ends, before relaxing and in one cell of its face, in Ti, Ti at 0.4 Å, Ti at 2.2 Å, Ti at 2.6 Å", "LaRh ends, before relaxing and in one cell of its face, in La, Rh at 0.6 Å, Rh at 2.6 Å"], "other_endings": [], "bonding": "shortest distance across 2.45 Å (Rh–Ti, the film's atom first); contacts within 1.17 times their covalent radii and 0.7 Å of both atoms' shortest: Rh–Ti 19.4 per nm² at 2.45–3.23 Å, La–Ti 2.2 per nm² at 3.13 Å", "structure": {"cell_A": [[1.465, 5.286, 0.0], [-8.79, 0.0, 0.0], [0.0, 0.0, 35.84]], "symbols": "Ti Ti Ti Ti Ti Ti Ti Ti Ti Ti Ti Ti Ti Ti Ti Ti Ti Ti Ti Ti Ti Ti Ti Ti Ti Ti Ti Ti Ti Ti Ti Ti Ti Ti Ti Ti La Rh Rh La La Rh Rh La La Rh Rh La La Rh Rh La La Rh Rh La La Rh Rh La", "substrate_atoms": 36, "positions_from_the_learned_potential_A": [[-5.87, 5.17, 6.59], [-4.41, 2.74, 6.98], [-5.86, 1.01, 8.62], [-5.86, 3.88, 9.05], [-4.4, 2.24, 10.89], [-4.39, 5.09, 11.26], [-5.86, 3.46, 13.11], [-4.38, 1.02, 13.44], [-4.31, 4.71, 15.33], [-5.75, 2.31, 15.7], [-4.38, 0.68, 17.54], [-4.25, 3.51, 17.94], [-2.94, 5.17, 6.59], [-1.48, 2.74, 6.98], [-2.93, 1.01, 8.62], [-2.93, 3.88, 9.05], [-1.47, 2.24, 10.89], [-1.46, 5.09, 11.26], [-2.93, 3.46, 13.11], [-1.43, 1.02, 13.47], [-1.49, 4.68, 15.29], [-2.88, 2.23, 15.7], [-1.48, 0.52, 17.46], [-1.35, 3.43, 17.82], [-0.01, 5.17, 6.59], [-7.34, 2.74, 6.98], [0.0, 1.01, 8.62], [-0.0, 3.88, 9.05], [-7.33, 2.24, 10.89], [-7.32, 5.09, 11.26], [0.0, 3.46, 13.11], [-7.31, 1.02, 13.52], [-7.38, 4.65, 15.32], [0.06, 2.23, 15.72], [-7.3, 0.5, 17.29], [-7.07, 3.33, 17.91], [-0.21, 1.68, 29.25], [-2.9, 2.56, 28.65], [-7.29, 2.56, 26.58], [-1.19, 3.44, 26.03], [-7.34, 2.52, 23.5], [-1.24, 3.61, 22.74], [0.05, 1.72, 18.97], [-2.78, 2.03, 20.58], [-2.17, 5.2, 29.25], [-6.31, 0.79, 28.65], [-1.91, 0.8, 26.58], [-4.61, 1.68, 26.03], [-1.92, 0.81, 23.64], [-4.68, 1.78, 22.82], [-2.42, 4.66, 19.67], [-6.33, 0.81, 20.42], [-5.59, 3.44, 29.25], [0.52, 4.32, 28.65], [-3.87, 4.32, 26.58], [-6.56, 5.2, 26.03], [-3.85, 4.35, 23.37], [-6.54, 5.1, 22.88], [-5.39, 3.41, 20.3], [0.57, 4.33, 20.58]], "relaxed_positions_A": [[-5.87, 5.17, 6.59], [-4.41, 2.74, 6.98], [-5.86, 1.01, 8.62], [-5.86, 3.88, 9.05], [-4.4, 2.24, 10.89], [-4.39, 5.09, 11.26], [-5.86, 3.46, 13.11], [-4.39, 1.03, 13.48], [-4.36, 4.67, 15.34], [-5.83, 2.26, 15.7], [-4.41, 0.62, 17.48], [-4.36, 3.47, 18.05], [-2.94, 5.17, 6.59], [-1.48, 2.74, 6.98], [-2.93, 1.01, 8.62], [-2.93, 3.88, 9.05], [-1.47, 2.24, 10.89], [-1.46, 5.09, 11.26], [-2.93, 3.46, 13.11], [-1.46, 1.03, 13.47], [-1.49, 4.67, 15.3], [-2.89, 2.25, 15.71], [-1.5, 0.52, 17.5], [-1.38, 3.44, 17.85], [-0.01, 5.17, 6.59], [-7.34, 2.74, 6.98], [0.0, 1.01, 8.62], [-0.0, 3.88, 9.05], [-7.33, 2.24, 10.89], [-7.32, 5.09, 11.26], [0.0, 3.46, 13.11], [-7.31, 1.01, 13.51], [-7.36, 4.68, 15.31], [0.02, 2.26, 15.71], [-7.29, 0.55, 17.37], [-7.19, 3.42, 17.85], [-0.11, 1.74, 29.52], [-2.79, 2.62, 28.92], [-7.18, 2.62, 26.86], [-1.09, 3.5, 26.31], [-7.18, 2.61, 23.68], [-1.11, 3.56, 23.06], [-0.0, 1.72, 19.03], [-2.76, 2.09, 20.69], [-2.06, 5.26, 29.52], [-6.21, 0.86, 28.92], [-1.81, 0.86, 26.86], [-4.5, 1.74, 26.31], [-1.82, 0.87, 23.82], [-4.57, 1.85, 22.97], [-2.51, 4.69, 19.63], [-6.34, 0.97, 20.46], [-5.48, 3.5, 29.52], [0.62, 4.38, 28.92], [-3.76, 4.38, 26.86], [-6.46, 5.26, 26.31], [-3.78, 4.43, 23.5], [-6.52, 5.23, 23.03], [-5.35, 3.54, 20.5], [0.53, 4.34, 20.64]], "largest_force_eV_per_A": 0.06}, "notes_on_the_results": {"warnings": ["The joined cell has rearranged, moving an atom of Rh in LaRh by 2.0 Å, and another search could end elsewhere."]}, "run_times": ["structure search with the learned potential PET-MAD and D3 (60 atoms): 89 s on 16 vCPUs (Intel Xeon).", "r²SCAN+rVV10 relaxation of a slab in our DFT code, 2 runs (36 to 60 atoms): 32 to 172 s each on 16 vCPUs (AMD EPYC).", "r²SCAN+rVV10 single point of a slab in our DFT code, 2 runs (36 to 60 atoms): 17 to 103 s each on 16 vCPUs (AMD EPYC).", "r²SCAN+rVV10 relaxation of a slab in our DFT code (24 atoms): 84 s on 16 vCPUs (AMD EPYC).", "r²SCAN+rVV10 single point of a slab in our DFT code (24 atoms): 68 s on 16 vCPUs (AMD EPYC)."]}